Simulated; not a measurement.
{"formula": "BaIr2In9", "space_group": "P6/mmm", "property": "phonon-limited electrical resistivity", "method": {"name": "Harmonic phonons and their coupling to the electrons by linear response in r²SCAN, without spin–orbit coupling, and then the Boltzmann equation, whose result our own script scales to the converged plasma energy", "program": "dft", "known_error": "In our tests it gave 0.35 to 1.6 times the measured resistivities of 37 compounds, and typically 0.85 times."}, "notes": ["The mesh of phonons stands for a supercell 13 Å wide. The electrons' smearing of 0.4 eV, with which the phonons were calculated, can hide a weak charge-density wave. For the sums over the Fermi surface, the phonons and their coupling were interpolated onto a much denser mesh.", "The resistivity that is given without an axis is the inverse of the conductivity's mean over directions, the mean free path is a mean too, and the plasma energy a root mean square.", "Spin–orbit coupling is left out, which may matter with Ir.", "In our tests on 20 superconductors, λ in r²SCAN was typically 1.5 times the value inferred from experiment."], "caution": "Some of these results are doubtful; see the notes after them.", "values": {"resistivity_300K_microohm_cm": 33, "resistivity_by_axis_300K_microohm_cm": {"a": 43, "c": 23}, "resistivity_rise_300K_percent_per_K": 0.34, "resistivity_77K_microohm_cm": 7.3, "resistivity_of_8nm_wire_along_best_of_three_axes_300K_microohm_cm": 55, "current_weighted_mean_free_path_300K_nm": 14, "drude_lifetime_300K_fs": 18, "electronic_thermal_conductivity_by_wiedemann_franz_300K_W_per_m_K": 22, "plasma_energy_eV": 2.8, "plasma_energy_by_axis_eV": {"a": 2.5, "c": 3.3}, "root_mean_square_fermi_speed_1e6_m_per_s": 0.69, "states_of_both_spins_at_fermi_level_per_eV_per_atom": 0.16, "electron_phonon_coupling_lambda": 0.23, "transport_electron_phonon_coupling": 0.23, "phonon_energy_below_which_half_of_the_transport_coupling_lies_meV": 8.2, "phonon_energy_below_which_half_of_the_resistivity_at_77K_lies_meV": 7.4}, "structure": {"cell": {"a": 8.92, "c": 4.33}, "sites": [["Ba", "1a", 0, 0, 0], ["Ir", "2c", "1/3", "2/3", 0], ["In", "3f", 0.5, 0, 0], ["In", "6m", 0.2075, 0.415, 0.5]], "relaxed_in": "r²SCAN", "starting_structure": "a measured one from the Crystallography Open Database"}, "ground_state": {"method": "r²SCAN", "program": "dft", "energy_above_hull_meV_per_atom": 0, "magnetic_order": "none"}, "notes_on_the_results": {"notes": ["In μΩ cm, the resistivity is 1207 times the transport coupling, λ_tr, over the square of the plasma energy in eV, times 0.99 for how fully 300 K excites the phonons, and times 0.97 for the rest: the current favours the states that scatter least, and the bands change within kT of the Fermi level. The rise with temperature and the value at 77 K are by Ziman's formula, which at 77 K lay 10 to 80% above the full Boltzmann equation in our tests.", "The wire is a square one along c, the best of three directions at right angles, whose walls scatter every electron diffusely. Wires in other directions may differ: in our two tests on cubic metals, they gave up to 7% more in NiAl, and about twice as much in ReO₃.", "The mean free path isn't scaled to the converged plasma energy, and its convergence with the mesh for the Fermi surface wasn't checked. With an eighth of the points on the mesh for the Fermi surface, the resistivity comes out 1% lower, and the wire's differs by 1%. The full mesh's density of states is within 3% of the converged one. The phonons' own mesh wasn't refined. At q = (0, 0, 0.5) and q = (0.5, 0, 0.5) in the reciprocal axes of the cell that is given, where a distortion would double the primitive cell, the phonons are merely interpolated, so an instability there could be missed."]}, "run_times": {"this_property": ["r²SCAN single point, 2 runs (12 atoms): 10 s (54 k-points) and 42 s (432 k-points) on 4 vCPUs (Intel Xeon).", "r²SCAN relaxation (12 atoms, 225 k-points, 2 steps): 6 s on 16 vCPUs (AMD EPYC).", "r²SCAN DFPT electron–phonon coupling with its ground state, Boltzmann resistivity and Eliashberg equations (12 atoms, 324 k-points, 12-point q-mesh, 6,144-point fine k- and q-mesh): 23 min on 60 vCPUs (Intel Xeon).", "Together these used 23 vCPU-hours."]}}